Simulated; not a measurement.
{"formula": "Ba2ZnGa2", "space_group": "C2/m", "property": "orbital make-up of the electronic states", "method": {"name": "r²SCAN, with Löwdin's projections of the states", "program": "our DFT code", "known_error": "In our tests on 61 crystals, our DFT code and VASP agreed within 0.05 eV on a centre and 1 point on a share nine times in ten, but another choice of orbitals often changes a share by 10 to 60% of itself, and typically moves a centre by 0.1 eV, or by 0.3 for an early metal's d and 0.7 for a metal's p."}, "notes": ["Our DFT code projects the states on free atoms' orbitals, made orthogonal by Löwdin's method, and our own script averages over energy, so counts and shares are approximate.", "A shell's centre is the mean energy of the middle 80% of its filled states, over all its element's atoms, and its marks are the means around their 10% and 90% points. Its count includes its share of the bonds, so a formally empty shell has one too.", "In our tests against measurement (in arXiv:1505.05245 and arXiv:2007.11150), r²SCAN put the d states of Zn and Cd 1.6 to 3.2 eV too high.", "Energies are from the Fermi level, and states are counted down to −17 eV. A shell may have gaps between its marks, so its centre is a mean and needn't be a level. Weight in a distant band can pull a mark far out, and the centre too.", "Densities of states are of both spins, and are converged to about 5%, except beside narrow peaks and in dips. Those at the Fermi level are averaged over about 0.1 eV, so beside a steep edge they take in its tail.", "The rest of the states lies in shells that aren't named, such as most elements' outer s, or in no orbital, as between the atoms. Most metals' empty p shells aren't projected on, so their neighbours' counts and shares take in part of that weight.", "The empty d shell of Ba is projected on for the shares, and not for the counts.", "The d shell of Ba is wide enough to take in part of the neighbours' states, so its weight at the Fermi level can be too high.", "These states are calculated without spin–orbit coupling, which would split Ba 5p."], "values": {"filled_shells": {"Ba 5p": {"electrons_per_atom": 5.9, "centre_eV": -13.95, "lower_mark_eV": -14.3, "upper_mark_eV": -13.6}, "Zn 3d": {"electrons_per_atom": 10.0, "centre_eV": -7.18, "lower_mark_eV": -7.4, "upper_mark_eV": -7.0}, "Ga 4s": {"electrons_per_atom": 1.5, "centre_eV": -5.86, "lower_mark_eV": -7.5, "upper_mark_eV": -2.6}, "Ga 4p": {"electrons_per_atom": 3.0, "centre_eV": -1.65, "lower_mark_eV": -6.5, "upper_mark_eV": -0.3}}, "states_at_the_fermi_level_per_eV_per_atom": 0.69, "mean_states_per_eV_per_atom_in_ranges_from_the_fermi_level": {"−1.5 to 0 eV": 0.68, "−0.3 to 0 eV": 0.62, "0 to 0.3 eV": 0.56, "0 to 1.5 eV": 0.47}, "shares_at_the_fermi_level_percent": {"Ga 4p": 45, "Ba 5d": 42, "Ga 4s": 2, "the rest": 11}, "states_at_the_fermi_level_per_eV_per_atom_of_its_element": {"Ba 5d": 0.73, "Zn 3d": 0.012, "Ga 4s": 0.028, "Ga 4p": 0.78}}, "structure": {"cell": {"a": 11.198, "b": 5.164, "c": 11.252, "beta": 115.15}, "sites": [["Ba", "4i", 0.0908, 0, 0.3742], ["Ba", "4i", 0.3152, 0, 0.8339], ["Zn", "4i", 0.3611, 0, 0.1451], ["Ga", "4i", 0.0914, 0, 0.957], ["Ga", "4i", 0.4028, 0, 0.3937]], "relaxed_in": "r²SCAN", "starting_structure": "a calculated one from the Alexandria database"}, "ground_state": {"method": "r²SCAN", "program": "our DFT code", "energy_above_hull_meV_per_atom": 50, "magnetic_order": "none"}, "notes_on_the_results": {"notes": ["Within 1.5 eV of the Fermi level the density of states, per eV and atom and averaged over about 0.1 eV, is highest (0.94) at −0.75 eV. It stays above half of that from −1.43 to +0.23 eV. Within 1.5 eV of the Fermi level it is lowest (0.21) at +0.80 eV."]}, "run_times": {"this_property": ["Our DFT code, r²SCAN single point with density of states, 2 runs (10 atoms, 8×8×8 k-mesh, 15×15×15 k-mesh for the density of states, spin-polarised): 3.9 to 5.8 min each on 16 vCPUs (AMD EPYC).", "Of these, the runs added for the analysis of the shells (methods run: r²SCAN) used 62 vCPU-minutes.", "Of these, the runs added for the analysis of the Fermi level (methods run: r²SCAN) used 93 vCPU-minutes.", "A calculation may also rest on runs that weren't added for it."]}}